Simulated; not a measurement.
{"formula": "Cu3SbF12", "space_group": "Im-3m", "property": "relaxed structure and formation energy", "method": {"name": "r²SCAN", "program": "dft", "known_error": "On oxides and halides in our tests, it missed measured formation enthalpies by 0.07 eV per atom and volumes by 1% on average. Its competing phases and elements may have used any of our builds. Put on one zero, their energies agreed within 0.13 meV per atom in nine of ten, but about one magnetic run in fifty ended in another state."}, "notes": ["A learned potential took the relaxation's first steps, and DFT finished it. No distortion of lower symmetry was looked for, except any that an order of spins or orbitals brings, so the crystal may be unstable against one.", "The values with spin–orbit coupling rest on a further run, with no atom moved and the spins started along c. All the others leave it out.", "The hull is built from a list of measured and predicted phases of these elements, in the same method. Most of those were relaxed by a learned potential and then loosely by DFT, which in a few left the potential's cell as it was.", "In our tests the cohesive energies of 22 transition metals missed by 0.4 eV per atom on average, and a compound carries its elements' errors in proportion.", "The states at the Fermi level are averaged over about 0.1 eV.", "A label such as F1 counts that element's sites, in the structure's order.", "The formation energy is relative to fcc Cu, rhombohedral Sb and F₂ molecules.", "Our list of phases has no other structure of this formula, so none was compared.", "The relaxed crystal is itself among the listed phases, one from the Materials Project.", "Without a U, r²SCAN can turn an insulating oxide or halide with moments into a metal.", "r²SCAN can give a metal moments that are too large, or that the real one lacks, and can choose the wrong order."], "structure": {"cell": {"a": 7.748}, "sites": [["Cu", "6b", 0, 0.5, 0.5], ["Sb", "2a", 0, 0, 0], ["F", "12d", 0.25, 0, 0.5], ["F", "12e", 0.242, 0, 0]], "relaxed_in": "r²SCAN", "before_relaxation": {"source": "a calculated one from the Materials Project", "space_group": "Im-3m", "cell": {"a": 7.744}, "sites": [["Cu", "6b", 0, 0.5, 0.5], ["Sb", "2a", 0, 0, 0], ["F", "12d", 0.25, 0, 0.5], ["F", "12e", 0.243, 0, 0]]}}, "values": {"formation_energy_eV_per_atom": -1.959, "energy_above_hull_meV_per_atom": 71, "cohesive_energy_eV_per_atom": 3.51, "band_gap_eV": 0.0, "states_at_fermi_level_per_eV_per_atom": 0.37, "unenhanced_sommerfeld_coefficient_mJ_per_K2_per_mol_of_atoms": 0.88, "density_g_per_cm3": 3.86, "volume_Å3_per_atom": 14.54, "magnetic_order": "antiferromagnetic", "kind_of_order_is_decided_in_this_method": true, "net_moment_μB_per_formula_unit": 0.0, "formation_energy_with_spin_orbit_eV_per_atom": -1.956, "band_gap_with_spin_orbit_eV": 0.0, "states_at_fermi_level_with_spin_orbit_per_eV_per_atom": 0.37, "dimensions_of_bonding": 3, "is_polar": false, "nearest_neighbours_Å": {"Sb–F": 1.88, "Cu–F": 1.94}, "neighbours": {"Cu": "6 F (4 at 1.94 and 2 at 2.00 Å) [CuF₆ octahedron]", "Sb": "6 F at 1.88 Å [SbF₆ octahedron]", "F1": "2 Cu at 1.94 Å (180° apart)", "F2": "1 Sb at 1.88 Å and 1 Cu at 2.00 Å (Sb–F–Cu 180°)"}, "shortest_distances_of_other_pairs_Å": {"Cu–Cu": 3.87, "Cu–Sb": 3.87}, "lowest_mixture_of_other_formulas": [{"formula": "CuSbF7", "space_group": "Imma", "share_of_atoms": 0.562, "formation_energy_eV_per_atom": -2.259, "structure_is_by_analogy": true}, {"formula": "CuF3", "space_group": "R-3c", "share_of_atoms": 0.25, "formation_energy_eV_per_atom": -1.662, "structure_is_from": "our own calculations"}, {"formula": "CuF2", "space_group": "P2_1/c", "share_of_atoms": 0.188, "formation_energy_eV_per_atom": -1.833, "structure_is_from": "the Materials Project"}], "energy_above_that_mixture_meV_per_atom": 71}, "notes_on_the_results": {"notes": ["Through its 6 F, Cu shares corners with 4 Cu (Cu–F–Cu 180°) and 2 Sb. Through its 6 F, Sb shares corners with 6 Cu.", "Its Fermi level lies about 0.2 eV below a gap of about 0.6 eV, with 2 holes between them for every 32 atoms."]}, "run_times": {"relaxation_and_ground_state": ["The learned potential PET-MAD, first guess at the structure, which DFT may not use (16 atoms): 10 s on 4 vCPUs (AMD EPYC).", "r²SCAN single point, 6 runs: from 6 s (16 atoms, 5×5×5 k-mesh, light settings) to 20 s (32 atoms, 54 k-points, spin-polarised, light settings) on 4 vCPUs (AMD EPYC), summing to 66 s.", "r²SCAN single point, 3 runs (spin-polarised): from 13 s (32 atoms, 54 k-points, light settings) to 28 s (16 atoms, 10×10×10 k-mesh) on 16 vCPUs, summing to 67 s.", "r²SCAN relaxation, 2 runs (spin-polarised, 5 steps): 10 s (16 atoms, 6×6×6 k-mesh) and 11 s (32 atoms, 5×5×5 k-mesh) on 16 vCPUs (AMD EPYC).", "r²SCAN single point with band energies (32 atoms, 500 k-points, bands at 36 k-points, spin-polarised): 42 s on 16 vCPUs (AMD EPYC).", "r²SCAN single point with density of states (32 atoms, 54 k-points, 432-point k-mesh for the density of states, spin-polarised): 28 s on 16 vCPUs (AMD EPYC).", "r²SCAN+SOC single point with density of states (32 atoms, 54 k-points, 432-point k-mesh for the density of states): 13 min on 16 vCPUs (AMD EPYC).", "Together these used 4.3 vCPU-hours."]}}